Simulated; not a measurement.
{"formula": "Ba2CoCl6", "space_group": "P2_1/c", "property": "electronic permittivity and Born charges", "method": {"name": "HSE06 perturbation theory, with the ions held, on the structure from r²SCAN+U+rVV10 (U = 2.3 eV on Co), in its magnetic order", "program": "dft", "known_error": "In our tests of HSE06 on 15 magnetic insulators, beside four in which it gave no value or didn't finish, the electronic permittivity was typically 6% from the measured one, and no crystal's mean error was much over 10%, except in two compounds of Eu, whose values were 20 and 51% too high."}, "notes": ["The indices and the reflectance, at normal incidence, hold well below the gap and above the vibrations, and the polarisability is by Clausius and Mossotti's relation. A single permittivity is a mean over directions, and the single index and the reflectance follow from the mean electronic permittivity. The principal indices are listed lowest first, and the birefringence is their spread.", "Tensors have x along a and y in the plane of a and b, and a Born tensor is that of the atom at its site's listed position, with a row for each direction of the field. An element's sites are numbered in the structure's order.", "The structure's stability wasn't tested in HSE06.", "The remaining notes are on the crystal's structure and ground state.", "In our tests on five chlorides and bromides, the gap in r²SCAN with a U was up to 1.5 eV too narrow.", "r²SCAN+U+rVV10 can choose the wrong magnetic order, or give one to a crystal that really has none."], "caution": "The crystal's structure or ground state is in some doubt; see the notes after the results.", "structure": {"cell": {"a": 9.058, "b": 8.08, "c": 15.588, "beta": 125.18}, "sites": [["Ba", "4e", 0.0257, 0.2204, 0.4055], ["Ba", "4e", 0.4332, 0.1061, 0.2961], ["Co", "4e", 0.2996, 0.6425, 0.4317], ["Cl", "4e", 0.0102, 0.0783, 0.2055], ["Cl", "4e", 0.2113, 0.1032, 0.6357], ["Cl", "4e", 0.249, 0.5679, 0.5701], ["Cl", "4e", 0.286, 0.5735, 0.961], ["Cl", "4e", 0.3634, 0.7304, 0.3034], ["Cl", "4e", 0.3695, 0.149, 0.9253]], "relaxed_in": "r²SCAN+U+rVV10 (U = 2.3 eV on Co)", "starting_structure": "a measured one from the Crystallography Open Database"}, "values": {"electronic_permittivity": 3.23, "refractive_index": 1.8, "principal_refractive_indices": [1.792, 1.799, 1.8], "birefringence": 0.008, "reflectance_below_the_gap": 0.081, "electronic_polarisability_Å3_per_formula_unit": 23.7, "electronic_permittivity_tensor": [[3.22, 0, 0.01], [0, 3.24, 0], [0.01, 0, 3.24]], "born_charges_e": [{"site": "Ba1", "mean": 2.71, "tensor": [[2.71, 0.04, 0.12], [-0.05, 2.75, -0.09], [0.09, 0, 2.66]]}, {"site": "Ba2", "mean": 2.74, "tensor": [[2.71, 0.03, -0.09], [-0.05, 2.7, 0.04], [0.03, -0.03, 2.82]]}, {"site": "Co", "mean": 2.23, "tensor": [[2.27, -0.05, 0.01], [-0.01, 2.23, -0.02], [-0.07, -0.04, 2.2]]}, {"site": "Cl1", "mean": -1.27, "tensor": [[-1.44, 0.21, -0.35], [0.23, -0.96, -0.13], [-0.32, -0.17, -1.4]]}, {"site": "Cl2", "mean": -1.32, "tensor": [[-1.14, -0.13, -0.14], [-0.08, -1.41, -0.1], [-0.15, -0.05, -1.4]]}, {"site": "Cl3", "mean": -1.32, "tensor": [[-1.36, -0.04, 0.4], [-0.03, -1.13, 0.01], [0.35, 0.03, -1.46]]}, {"site": "Cl4", "mean": -1.25, "tensor": [[-0.92, -0.33, -0.02], [-0.29, -1.67, -0.06], [0.01, -0.05, -1.15]]}, {"site": "Cl5", "mean": -1.29, "tensor": [[-1.41, -0.14, 0.29], [-0.17, -1.13, 0.09], [0.3, 0.13, -1.32]]}, {"site": "Cl6", "mean": -1.24, "tensor": [[-1.41, -0.22, -0.22], [-0.21, -1.37, 0.21], [-0.24, 0.2, -0.95]]}]}, "ground_state": {"method": "r²SCAN+U+rVV10", "program": "dft", "energy_above_hull_meV_per_atom": 8, "magnetic_order": "antiferromagnetic", "kind_of_order_is_decided_in_this_method": false}, "notes_on_the_results": {"notes": ["The remaining notes are on the crystal's structure and ground state.", "The magnetic order is undecided, since the lowest states are too close to rank with confidence."]}, "run_times": {"this_property": ["HSE06 single point (36 atoms, 4 k-points, spin-polarised): 31 min on 16 vCPUs (Intel Xeon).", "HSE06 DFPT permittivity and Born charges with their ground state (36 atoms, 4 k-points, further k-points of its own for the field's response, spin-polarised): 28 min on 32 vCPUs (Intel Xeon).", "Together these used 23 vCPU-hours."]}}